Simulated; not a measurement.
{"film": "amorphous Ga–Zn oxide (Ga:Zn = 1:1)", "defect": "one added H", "method": "Plane-wave PAW DFT in VASP 6.6.1, with the potentials In_d, Ga_d_GW, Zn, O and H, at 450 eV, in a periodic amorphous cell of about 72 metal atoms, made self-consistent at the one k-point (¼, ¼, ¼). Each run begins with a rough one in PBEsol, which in a charged cell gives a BRMIX warning, as it starts from neutral atoms. Every run is a single point at a structure that r²SCAN relaxed in our DFT code, in a cell that a learned potential had quenched. A defect's structure is a minimum from a search about one site. It needn't be the lowest there, nor its charge the stable one. The cell has one defect for about 100 O, and a uniform background cancels any charge. Its O are matched to the perfect film's by the least movement, which also names any vacant site, and a distance from the defect is from the nearest of that site and its H. r²SCAN and LAK are meta-GGAs, and HSE06 is a screened hybrid. A quadrupole coupling, as NMR sees it, is C_Q = eQV_zz/h, where V_zz is the largest principal value in size of the electric field gradient at the nucleus, with the atoms at rest and no spin. η is that tensor's asymmetry, from 0 to 1, and near 1 the sign of C_Q means little. Q is 2.85783 for ²H, −25.58 for ¹⁷O, 772 for ¹¹⁵In, 107 for ⁷¹Ga and 122 for ⁶⁷Zn, in mb (Pyykkö, Mol. Phys. 116, 1328, 2018), the last good to 8%. The cores are frozen, so their polarisation is left out. The atoms described are any H, any hydroxyl's O, the nearest metal to any H on metal and, where electrons are trapped, the nearby metal or pair of metals whose spheres gain most s electrons in r²SCAN. Beside an H, those must also match the metals that hold the electrons in our DFT code. If that leaves no O or no metal, the most changed one is added, which is that within 4 Å whose 1s level the defect moves most, up or down. In, Ga and Zn count as bonded to O within 2.65, 2.35 and 2.5 Å, and to H within 2.45, 2.2 and 2.25, and H to O within 1.3.", "film's_making": "The film is modelled by 8 cubic, periodic and stoichiometric cells of 162 atoms, with no surface and no hydrogen of their own. A learned potential cooled each from a melt, at 10 K/ps from 1,900 to 700 K, at no pressure. r²SCAN relaxed the cells to zero pressure, though a cube keeps a shear stress of about 1 GPa, and aged them: it put a vacancy (neutral, and +2) or a proton at each O, or a hydride beside each metal atom, relaxed, undid that and relaxed again, and kept any form that was over 0.04 eV lower with no O–O or metal–metal bond. A wider search can still find lower ones. A sputtered or ALD film isn't made so, and its structure may differ.", "known_errors": "Against PySCF's r²SCAN with all electrons in 11 small molecules, the gradients at In, Ga and Zn were on average 10 to 12% too small with the usual potentials, and 2 to 4% with semicore ones, which free the next s and p shells. With either they were about 4% too small at O, and 3% too large at H. In four cells of amorphous InGaZnO₄, semicore potentials raised In's by 10%, Ga's by 9% and Zn's by 4%. No value here is corrected for that. In five defects' cells with the usual potentials, a cutoff of 600 eV or four k-points moved an element's in r²SCAN by under 1% on average. No larger cell was tried, and no second code has repeated a film.", "lab_check": "Against seven measured couplings of Zn, Ga and O in crystalline oxides and hydroxides, r²SCAN's median miss was 20%, which misses our bar of 15%, LAK's 20% and HSE06's 18%. r²SCAN's were 20 to 26% too small at three Ga, 43% at the one Zn, and up to 17% too large at three O. With semicore potentials, which we tried afterwards, its median miss was 18%. We found none at In or H, or in a film.", "series": "Quadrupole couplings: added H atoms in amorphous Ga–Zn oxide (Ga:Zn = 1:1)", "cell": {"name": "cell 1, site 138", "atoms_with_no_defect": "Ga36 Zn36 O90", "side_Å": 12.61, "film's_density_g/cm³": 5.17}, "charge": "−1", "hydrogen_is": "H on metal", "atoms_within_4_Å_of_the_defect_or_described_below,_by_their_numbers_in_this_cell,_xyz_in_Å": "H 162: 0.00 0.00 0.00; Zn 63: -1.50 0.40 -0.33; Ga 1: 2.38 0.03 -1.03; O 75: 1.15 -0.45 -2.30; Zn 37: 1.53 -0.98 1.89; O 80: 2.24 -1.43 0.10; O 98: 2.24 1.60 -0.02; O 138: -1.38 2.02 1.26; O 74: -2.60 -0.68 0.86; O 135: -0.24 -0.89 2.83; Zn 43: -1.48 -2.02 1.65; O 73: -1.90 -1.49 -1.89; Ga 12: -0.31 -1.48 -2.71; Zn 57: 1.15 -2.97 -0.64; Zn 65: -0.77 0.98 3.02; O 114: -2.37 1.36 -1.95; O 97: -0.29 -3.31 0.68; O 126: -0.17 3.03 -1.57; Zn 39: 1.74 2.22 1.97; Ga 23: -0.69 3.42 0.21; Zn 64: 1.80 2.85 -1.55; O 102: 2.83 0.22 2.70", "about_this_form": ["This form came from a search for H on metal, which usually isn't the lowest at this charge: in r²SCAN a hydroxyl beside a metal–metal bond is often lower."], "nuclei": [{"nucleus": "²H of atom 162", "is": "an H on metal", "neighbours_(and_how_many_O_each_metal_has)": "Zn at 1.59 Å (4 O); nearest O at 2.61 and 2.66 Å", "C_Q_MHz": {"r²SCAN": 0.063, "LAK": 0.065, "HSE06": 0.064}, "η": {"r²SCAN": 0.04, "LAK": 0.04, "HSE06": 0.04}}, {"nucleus": "¹⁷O of atom 138", "is": "the most changed O within 4 Å", "neighbours_(and_how_many_O_each_metal_has)": "Ga at 1.88 Å (4 O), Ga at 1.91 Å (4 O), Zn at 2.13 Å (4 O), Zn at 2.28 Å (4 O)", "from_the_defect_Å": 2.75, "in_the_perfect_film": "Ga at 1.92 Å (4 O), Ga at 1.96 Å (4 O), Zn at 2.00 Å (4 O), Zn at 2.21 Å (4 O)", "moved_from_there_Å": 0.16, "in_the_perfect_film_in_r²SCAN": {"C_Q_MHz": -2.71, "η": 0.46}, "C_Q_MHz": {"r²SCAN": -3.51, "LAK": -3.34, "HSE06": -3.64}, "η": {"r²SCAN": 0.95, "LAK": 0.94, "HSE06": 0.96}}, {"nucleus": "⁶⁷Zn of atom 63", "is": "the nearest metal to an H on metal", "neighbours": "O at 1.95, 2.07, 2.28 and 2.48 Å; H at 1.59 Å; nearest metal Zn at 3.13 Å", "from_the_defect_Å": 1.59, "in_the_perfect_film": "O at 1.92, 1.96, 2.00 and 2.16 Å; nearest metal Ga at 2.84 Å", "moved_from_there_Å": 1.08, "in_the_perfect_film_in_r²SCAN": {"C_Q_MHz": 26.1, "η": 0.43}, "C_Q_MHz": {"r²SCAN": 24.3, "LAK": 25.0, "HSE06": 25.4}, "η": {"r²SCAN": 0.76, "LAK": 0.75, "HSE06": 0.77}}], "other_atoms_within_4_Å": {"columns": "the atom (and its neighbours), its distance from the defect in Å, C_Q in MHz in the perfect film in r²SCAN, the same here in r²SCAN, LAK and HSE06, and η here in r²SCAN", "rows": ["Ga 1 (4 O) 2.59 7.3 -10.6 -10.6 -10.9 0.98", "O 75 (Ga2Zn) 2.61 -5.05 -5.15 -4.91 -5.33 0.67", "Zn 37 (4 O) 2.62 15.5 14.4 14.8 14.7 0.67", "O 80 (GaZn3) 2.66 1.84 1.96 1.88 1.99 0.54", "O 98 (Ga2Zn2) 2.75 -3.47 -3.63 -3.49 -3.73 0.30", "O 74 (GaZn2) 2.82 5.72 4.27 3.95 4.43 0.62", "O 135 (GaZn3) 2.98 -1.87 -2.11 -2.04 -2.22 0.73", "Zn 43 (4 O) 3.00 14.6 15.3 15.5 15.7 0.91", "O 73 (Ga2Zn, was Ga2) 3.07 -4.97 4.97 4.60 5.18 0.96", "Ga 12 (4 O) 3.11 -20.7 19.6 19.4 20.3 0.90", "Zn 57 (4 O) 3.25 -17.2 16.8 17.1 17.1 0.85", "Zn 65 (4 O) 3.27 29.2 20.6 21.1 21.0 0.27", "O 114 (Ga2Zn) 3.36 6.06 6.19 5.79 6.40 0.51", "O 97 (GaZn3) 3.39 -2.43 2.34 2.20 2.44 0.96", "O 126 (Ga2Zn) 3.41 -5.19 -4.88 -4.69 -5.04 0.92", "Zn 39 (5 O) 3.44 15.8 16.6 16.9 16.9 0.79", "Ga 23 (4 O) 3.49 -19.9 -16.3 -16.2 -16.9 0.42", "Zn 64 (5 O) 3.71 13.8 15.3 15.4 15.3 0.40", "O 102 (GaZn3) 3.92 3.78 4.01 3.84 4.11 0.80"]}, "run_times": ["r²SCAN ground state, with core levels and field gradients, in VASP, 2 runs (162 to 163 atoms): 461 to 800 s each on 16 vCPUs (AMD EPYC).", "LAK ground state, with core levels and field gradients, in VASP (163 atoms): 554 s on 16 vCPUs (AMD EPYC).", "HSE06 ground state, with core levels and field gradients, in VASP (163 atoms): 2,842 s on 16 vCPUs (AMD EPYC)."]}